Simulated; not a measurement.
{"material": "amorphous GeO₂", "defect": "interstitial C", "method": "These results are calculated by density functional theory, in the hybrid HSE06 unless a key names another functional. The film is modelled by 6 periodic cells, with no surface, which were chosen from 11 for a low energy and a wide gap. First the learned potential PET-MAD-S 1.6 quenched them from the melt at about 60 K/ps, with springs to keep hot anions from pairing. r²SCAN then aged each by keeping whichever of over 100 local disturbances lowered it, and r²SCAN+rVV10 relaxed it to zero stress. Plain r²SCAN then relaxed its atoms once more. Each site is a random hollow of a cell. The film only relaxes about the defect, and isn't melted or annealed with it, so an impurity that was there during growth may be bonded otherwise. The search can move the defect by a bond or more, and to another place at each charge. Our plane-wave PAW DFT code relaxed each charge at fixed volume and spin, first in r²SCAN (500 eV) from distorted starts and from the neighbouring charges' structures, and then in HSE06 (450 eV) from the best of those, at the k-point (¼, ¼, ¼), with Γ too for the band edges. Spin–orbit coupling and zero-point motion are left out. Charged cells have Kumagai and Oba's correction, and vertical levels that of Gake et al., both in our own code, with the film's dielectric constants from perturbation theory in r²SCAN, at Γ in one to three of its cells. A carrier that is trapped away from the defect gets a point charge of its own, even in a neutral cell. Where such a neutral has one pair and no spin, the defect's point charge is shifted by the dipole of the ions' moves. With a distant carrier the correction is rough, and can be off by more than the error stated below.", "known_error": "In our tests, mostly on vacancies, H and main-group guests in oxides and nitrides, a site's thermodynamic level in HSE06 moved by 0.05 eV in VASP at the same structures (root mean square), by 0.2 in a cell four times as large, and by 0.2 with 60% more starts, which moved a mean of six sites by 0.1. Most hardly moved, and a few by 1 eV or more. Those starts moved HSE06's vertical levels by 0.4 eV, and formation energies in both HSE06 and r²SCAN by 0.2, apart from two sites in Si₃N₄. Where we compared them, HSE06's gaps of such cells lay from about 1.5 eV under measured ones (SiO₂ and AlN) to about 1 over (Nb₂O₅), so whether a level near an edge is in a real film's gap isn't settled.", "check_against_measurements": "In HSE06, eleven vertical levels in amorphous oxides were 0.9 eV from measured absorption, photoemission and detrapping energies (root mean square), which misses our bar of 0.6, though an absorption also has the attraction that these leave out. The error in a change was 1.2 eV, against 2.1 for predicting none. HSE06's thermodynamic levels in two silicate glasses failed against redox potentials in melts: under 80% of pairs were in order, and changes were worse than predicting none. A melt compensates each charge and these cells don't, and the errors follow the defect's charge, by about 1 eV for each unit.", "definitions": "A level is the Fermi level at which two relaxed charges are equal in energy, whatever barrier lies between them. A vertical level keeps the atoms of its first charge, and has no attraction between electron and hole. Each method's edges are its own highest filled and lowest empty levels of the same cell with nothing added. They can be tail states, and they and the film's own traps can lie on the miscoordinated atoms that a fast quench leaves. U is the level at which a charge gains an electron less that at which it loses one. It is given only at sites where every carrier is on or beside the defect, and the spin on the C changes in both steps with no bond between anions made or broken, so its mean needn't be the difference of the mean levels. A carrier counts as spread if under about half of it lies in a sphere of 15 atoms' volume. So small a cell can't hold a shallow, hydrogen-like state. A state with no unpaired electron is spin-restricted. Each method has its own state of each charge, which is the lowest that it found before any correction, except that one with a spread carrier has to be 0.7 eV lower to count, and one with a carrier trapped elsewhere 0.5 eV. Charges that weren't tried can be lower, as the film itself can trap further carriers. A bond is any contact within 0.45 Å of the covalent radii's sum that no third atom bridges at over 80°. But two cations, or two anions, that have two N or O neighbours in common count as bonded only if they share a filled orbital near the gap. Formation energies have the Fermi level at the method's own valence edge, and exchange atoms with graphite. They leave out what the glass itself gained, where undoing the defect shows a gain. If the C held all the change, its formal valence would be the charge. An atom's spin or share is that in its Voronoi cell. Where a state lists contacts between the film's cations, two that have an N or O neighbour in common appear only if they share a filled orbital near the gap. A real bond can be missing from that list.", "charges_tried": ["+2", "+1", "0", "−1", "−2"], "charges_left_out_as_too_large_for_the_cell": ["+4", "+3", "−3", "−4"], "site": "2 of 6", "place_angstrom": [9.11, 12.42, 5.14], "the_host_cells_atoms_by_number_of_bonds_in_r2scan": {"Ge": {"4": 36}, "O": {"2": 72}}, "structure_before_relaxing_made_from_the_r2scan_host": {"lattice_angstrom": [[11.994, -0.055, -0.457], [-0.064, 13.009, -0.021], [-0.457, 0.013, 11.754]], "positions_angstrom": {"Ge1": [7.3, 2.34, 7.74], "Ge2": [1.09, 11.44, 0.11], "Ge3": [5.47, 3.15, 1.85], "Ge4": [3.83, 7.28, 7.82], "Ge5": [9.53, 8.63, 2.75], "Ge6": [8.11, 8.25, 7.25], "Ge7": [3.83, 7.45, 4.79], "Ge8": [6.72, 4.62, 4.1], "Ge9": [0.98, 6.2, 7.11], "Ge10": [3.81, 0.71, 3.23], "Ge11": [1.48, 1.6, 10.77], "Ge12": [1.47, 12.85, 5.11], "Ge13": [7.43, 9.04, 10.18], "Ge14": [3.12, 9.73, 11.31], "Ge15": [3.67, 4.79, 3.41], "Ge16": [11.74, 3.31, 0.39], "Ge17": [9.01, 2.86, 5.45], "Ge18": [10.55, 12.72, -0.31], "Ge19": [7.4, 6.18, 11.47], "Ge20": [8.37, 11.04, 0.94], "Ge21": [4.8, 7.33, 10.65], "Ge22": [1.98, 1.33, 7.74], "Ge23": [4.63, 1.23, 11.28], "Ge24": [10.37, 5.74, 1.64], "Ge25": [10.98, 8.35, 5.73], "Ge26": [3.99, 10.48, 8.29], "Ge27": [5.05, 0.28, 8.36], "Ge28": [9.55, 2.2, 9.81], "Ge29": [11.16, 3.31, 3.51], "Ge30": [7.72, 5.34, 8.5], "Ge31": [1.89, 3.65, 5.6], "Ge32": [5.19, 11.58, 1.57], "Ge33": [1.78, 9.92, 6.02], "Ge34": [0.87, 13.34, 2.28], "Ge35": [10.55, 4.41, 7.74], "Ge36": [6.94, 7.78, 4.35], "O37": [7.86, 2.24, 9.4], "O38": [2.5, 1.13, 2.12], "O39": [5.7, 6.48, 11.89], "O40": [-1.41, 2.97, 9.07], "O41": [10.24, 8.97, 4.3], "O42": [6.8, 4.12, 2.42], "O43": [7.4, 3.29, 4.96], "O44": [4.49, 12.12, 3.08], "O45": [7.03, 4.07, 7.52], "O46": [4.67, 12.85, 0.51], "O47": [6.0, 2.44, 0.37], "O48": [1.86, 9.96, -0.32], "O49": [9.89, 4.22, 6.12], "O50": [8.22, 7.65, 10.91], "O51": [9.85, 2.27, 4.05], "O52": [0.22, 9.52, 6.7], "O53": [3.33, 0.41, 8.34], "O54": [7.82, 8.27, 2.91], "O55": [1.02, 1.81, 9.09], "O56": [7.39, 8.74, 5.74], "O57": [11.37, 11.22, -0.68], "O58": [2.59, 8.61, 5.21], "O59": [0.21, 3.27, 5.37], "O60": [2.58, 3.56, 4.01], "O61": [3.15, 2.06, 10.89], "O62": [9.46, 5.46, 8.6], "O63": [4.46, 10.11, 1.01], "O64": [5.26, 8.08, 3.99], "O65": [5.27, 11.62, 7.91], "O66": [11.98, 2.78, 2.06], "O67": [4.09, 4.27, 1.8], "O68": [0.99, 0.32, 6.7], "O69": [3.06, 6.42, 3.59], "O70": [5.6, 0.65, 9.97], "O71": [11.61, 5.08, 0.57], "O72": [0.65, 2.89, 11.63], "O73": [2.58, 10.77, 7.31], "O74": [4.51, 8.89, 7.85], "O75": [4.41, 6.71, 6.28], "O76": [2.59, 2.71, 6.87], "O77": [0.31, 13.44, 3.92], "O78": [5.04, 4.74, 4.51], "O79": [6.9, 11.31, 1.81], "O80": [9.74, 2.93, 11.39], "O81": [2.06, 7.32, 7.94], "O82": [3.62, 10.73, 9.97], "O83": [7.93, 9.41, 8.55], "O84": [9.83, 8.08, 7.01], "O85": [5.72, 8.79, 10.31], "O86": [9.55, 10.11, 1.82], "O87": [4.5, 6.4, 9.18], "O88": [2.08, 5.3, 6.12], "O89": [3.26, 7.99, 11.12], "O90": [7.21, 6.86, 7.81], "O91": [7.19, 5.08, 10.13], "O92": [11.65, 13.74, 0.64], "O93": [10.46, 4.89, 3.18], "O94": [1.53, 11.14, 4.8], "O95": [1.25, 11.67, 1.85], "O96": [-2.0, 0.58, 10.39], "O97": [11.81, 6.82, 5.54], "O98": [8.61, 1.74, 6.73], "O99": [5.07, 1.9, 3.04], "O100": [8.75, 5.49, 1.02], "O101": [12.15, 5.08, 7.77], "O102": [1.73, 12.87, -0.7], "O103": [9.11, 12.6, 0.67], "O104": [3.1, 0.61, 4.83], "O105": [7.48, 6.12, 4.56], "O106": [7.74, 10.5, 11.05], "O107": [5.89, 1.41, 7.34], "O108": [10.54, 7.45, 1.95], "C109": [9.11, 12.42, 5.14]}}, "gap_in_hse06_ev": 5.3, "gap_in_r2scan_ev": 4.03, "levels": [{"charges": "+2/+1", "above_valence_edge_in_hse06_ev": null, "below_conduction_edge_in_hse06_ev": null, "notes_on_hse06": ["Here there is no value, as our model of point charges can't reliably place the carriers of charge +1."]}, {"charges": "+1/0", "above_valence_edge_in_hse06_ev": null, "below_conduction_edge_in_hse06_ev": null, "notes_on_hse06": ["Here there is no value, as our model of point charges can't reliably place the carriers of charge +1."]}, {"charges": "0/−1", "above_valence_edge_in_hse06_ev": 4.88, "below_conduction_edge_in_hse06_ev": 0.42, "above_valence_edge_in_r2scan_ev": 3.93, "notes_on_hse06": ["Here a carrier lies mainly on the film's atoms beyond the defect's first neighbours at charge −1, in a trap that the film has anyway or that the defect made."]}, {"charges": "−1/−2", "above_valence_edge_in_hse06_ev": null, "below_conduction_edge_in_hse06_ev": null, "above_valence_edge_in_r2scan_ev": 4.37, "notes_on_hse06": ["Here there is no value, as our model of point charges can't reliably place the carriers of charge −2."]}, {"charges": "+2/0", "above_valence_edge_in_hse06_ev": 3.28, "below_conduction_edge_in_hse06_ev": 2.03, "notes_on_hse06": ["Here a carrier lies mainly on the film's atoms beyond the defect's first neighbours at charge +2, in a trap that the film has anyway or that the defect made."]}], "vertical_levels": [{"from_charge": "0", "to_charge": "+1", "above_valence_edge_in_hse06_ev": 1.0, "below_conduction_edge_in_hse06_ev": 4.31}], "states_in_hse06": [{"charge": "+2", "unpaired_electrons": 0, "carriers": "some trapped elsewhere in the film", "lowest_of_the_charges_tried_at_fermi_levels": "unknown, as one charge has no reliable energy", "correction_included_in_hse06_ev": 1.62, "bonds_of_the_added_C": "O at 1.15, O at 1.16 Å", "trapped_pairs": [{"what": "a pair of electrons", "mainly_on": [{"atom": "Ge28", "share": 0.45, "from_the_added_atom_angstrom": 3.6, "bonds": "O at 1.78, O at 2.11, O at 2.15 Å"}, {"atom": "O40", "share": 0.19, "from_the_added_atom_angstrom": 4.2, "bonds": "Ge at 1.75, Ge at 1.78 Å"}]}], "unpaired_electrons_tried_in_either_method": [0, 2], "starts": {"HSE06": 2, "r²SCAN": 26}, "largest_force_ev_per_angstrom": 0.016, "relaxed_positions_of_atoms_that_moved_over_0.15_angstrom": {"Ge1": [7.22, 2.49, 6.92], "Ge2": [0.95, 11.98, 0.05], "Ge3": [5.68, 3.11, 2.04], "Ge4": [3.76, 7.46, 7.82], "Ge5": [9.55, 8.4, 2.56], "Ge8": [6.72, 4.53, 4.4], "Ge9": [0.94, 6.34, 7.25], "Ge10": [3.99, 0.63, 3.34], "Ge11": [1.83, 1.76, 10.84], "Ge12": [1.68, 12.77, 5.24], "Ge13": [7.26, 9.1, 10.17], "Ge14": [2.83, 9.98, 11.33], "Ge16": [11.48, 3.17, -0.63], "Ge17": [10.02, 2.58, 6.04], "Ge18": [10.56, 13.14, 0.08], "Ge19": [7.02, 6.31, 11.48], "Ge21": [4.52, 7.59, 10.72], "Ge22": [2.14, 1.39, 7.71], "Ge23": [4.97, 1.44, 11.25], "Ge24": [10.08, 5.5, 1.3], "Ge26": [3.83, 10.6, 8.27], "Ge27": [5.23, 0.45, 8.35], "Ge28": [11.13, 1.3, 8.47], "Ge30": [7.63, 5.28, 8.62], "Ge31": [1.78, 3.83, 5.6], "Ge32": [5.34, 11.64, 1.4], "Ge33": [1.74, 9.9, 5.84], "Ge34": [0.9, 14.2, 2.67], "Ge35": [10.6, 4.69, 8.23], "O37": [8.78, 1.68, 6.93], "O38": [2.63, 1.07, 2.25], "O39": [5.38, 6.71, 11.97], "O40": [-0.56, 2.01, 7.3], "O41": [10.33, 8.71, 4.07], "O42": [6.99, 3.97, 2.77], "O43": [7.38, 3.28, 5.39], "O44": [4.58, 12.09, 2.9], "O45": [7.1, 3.7, 8.14], "O46": [5.06, 12.93, 0.26], "O47": [6.29, 2.52, 0.53], "O48": [1.68, 10.44, 0.22], "O49": [9.92, 4.22, 6.69], "O50": [7.94, 7.74, 11.03], "O51": [9.92, 2.34, 4.32], "O52": [0.18, 9.52, 6.52], "O53": [3.54, 0.84, 8.54], "O54": [7.85, 8.09, 2.83], "O55": [1.18, 1.85, 9.17], "O57": [11.33, 12.03, -1.07], "O58": [2.59, 8.66, 4.99], "O59": [0.08, 3.77, 5.25], "O61": [3.44, 2.3, 11.02], "O62": [9.33, 5.49, 9.07], "O63": [4.46, 10.28, 0.81], "O65": [5.16, 11.73, 8.15], "O66": [11.9, 2.51, 2.06], "O67": [4.29, 4.19, 1.93], "O68": [1.32, 0.1, 6.91], "O70": [5.9, 1.1, 9.82], "O71": [11.11, 4.69, 0.08], "O72": [0.69, 2.67, 11.8], "O73": [2.67, 10.84, 6.99], "O74": [4.47, 9.05, 7.9], "O75": [4.35, 6.85, 6.31], "O76": [2.51, 2.68, 6.66], "O77": [0.56, 13.75, 4.29], "O78": [5.01, 4.64, 4.67], "O79": [6.97, 11.17, 1.74], "O80": [10.87, 3.26, 9.33], "O81": [1.99, 7.6, 7.85], "O82": [2.99, 10.79, 9.8], "O83": [7.79, 9.22, 8.52], "O85": [5.53, 9.0, 10.37], "O86": [9.61, 9.9, 1.65], "O87": [4.27, 6.63, 9.27], "O88": [2.07, 5.29, 6.47], "O89": [2.95, 8.24, 11.15], "O90": [7.31, 6.6, 7.54], "O91": [6.72, 5.35, 10.08], "O92": [10.35, 14.81, -0.32], "O93": [10.29, 4.68, 2.8], "O94": [1.44, 11.17, 4.66], "O95": [0.18, 12.99, 1.5], "O96": [-3.85, -0.61, 8.99], "O98": [9.23, -1.64, 6.74], "O99": [5.22, 1.83, 3.16], "O100": [8.41, 5.36, 0.84], "O101": [12.12, 5.49, 8.14], "O102": [2.12, 13.06, -0.59], "O103": [9.19, 12.56, 0.89], "O104": [3.35, 0.42, 4.94], "O107": [5.98, 1.28, 7.02], "O108": [10.42, 7.18, 1.63], "C109": [8.61, 11.85, 7.61]}}, {"charge": "+1", "unpaired_electrons": 1, "carriers": "some trapped elsewhere in the film", "lowest_of_the_charges_tried_at_fermi_levels": "unknown, as one charge has no reliable energy", "bonds_of_the_added_C": "O at 1.16, O at 1.16 Å", "atoms_with_most_spin": [{"atom": "Ge2", "spin": 0.56, "from_the_added_atom_angstrom": 5.6, "bonds": "O at 1.77, O at 1.80, O at 1.81 Å"}, {"atom": "O48", "spin": 0.15, "from_the_added_atom_angstrom": 5.8, "bonds": "Ge at 1.75, Ge at 1.77 Å"}, {"atom": "O57", "spin": 0.11, "from_the_added_atom_angstrom": 4.1, "bonds": "Ge at 1.76, Ge at 1.81 Å"}], "trapped_pairs": [{"what": "a pair of electrons", "mainly_on": [{"atom": "Ge28", "share": 0.44, "from_the_added_atom_angstrom": 3.6, "bonds": "O at 1.80, O at 2.06, O at 2.20 Å"}, {"atom": "O40", "share": 0.17, "from_the_added_atom_angstrom": 4.2, "bonds": "Ge at 1.75, Ge at 1.80 Å"}]}], "other_minima": [{"uncorrected_energy_over_this_in_hse06_ev": 1.61, "unpaired_electrons": 1, "carriers": "on or beside the defect"}], "unpaired_electrons_tried_in_either_method": [1], "starts": {"HSE06": 2, "r²SCAN": 32}, "largest_force_ev_per_angstrom": 0.033, "relaxed_positions_of_atoms_that_moved_over_0.15_angstrom": {"Ge1": [7.22, 2.52, 6.93], "Ge2": [0.86, 11.57, 0.4], "Ge3": [5.58, 3.06, 2.07], "Ge4": [3.83, 7.5, 7.79], "Ge5": [9.56, 8.47, 2.58], "Ge8": [6.7, 4.52, 4.4], "Ge9": [1.0, 6.37, 7.37], "Ge10": [3.9, 0.59, 3.35], "Ge11": [1.71, 1.44, 11.15], "Ge12": [1.69, 12.84, 5.34], "Ge14": [2.72, 9.9, 11.09], "Ge15": [3.69, 4.7, 3.61], "Ge16": [11.46, 3.14, -0.43], "Ge17": [10.08, 2.55, 6.2], "Ge18": [10.5, 13.21, 0.39], "Ge19": [7.07, 6.31, 11.52], "Ge21": [4.6, 7.58, 10.65], "Ge22": [2.01, 1.27, 7.94], "Ge23": [4.91, 1.39, 11.25], "Ge24": [10.1, 5.57, 1.4], "Ge26": [3.93, 10.63, 8.14], "Ge27": [5.2, 0.51, 8.33], "Ge28": [11.02, 1.23, 8.7], "Ge29": [11.1, 3.5, 3.64], "Ge30": [7.71, 5.28, 8.67], "Ge31": [1.77, 3.81, 5.84], "Ge32": [5.18, 11.54, 1.31], "Ge33": [1.76, 9.96, 5.74], "Ge34": [0.78, 14.36, 2.89], "Ge35": [10.68, 4.68, 8.41], "O37": [8.76, 1.67, 6.96], "O38": [2.5, 1.13, 2.4], "O39": [5.41, 6.71, 11.95], "O40": [-0.56, 1.91, 7.51], "O41": [10.39, 8.7, 4.09], "O42": [6.9, 3.94, 2.77], "O43": [7.41, 3.32, 5.41], "O44": [4.45, 12.07, 2.8], "O45": [7.15, 3.72, 8.17], "O46": [5.25, 12.79, 0.12], "O47": [6.17, 2.52, 0.53], "O48": [1.46, 10.12, -0.43], "O49": [9.97, 4.18, 6.89], "O50": [7.99, 7.73, 11.05], "O51": [9.98, 2.44, 4.46], "O52": [0.25, 9.54, 6.51], "O53": [3.5, 0.76, 8.62], "O54": [7.87, 8.1, 2.86], "O55": [1.05, 1.5, 9.44], "O57": [11.29, 12.13, -0.75], "O58": [2.56, 8.72, 4.84], "O59": [0.07, 3.94, 5.5], "O60": [2.51, 3.59, 4.28], "O61": [3.3, 2.1, 11.15], "O62": [9.38, 5.52, 9.18], "O63": [4.12, 10.31, 0.74], "O65": [5.23, 11.8, 8.03], "O66": [11.99, 2.83, 2.29], "O67": [4.17, 4.13, 2.04], "O68": [1.32, -0.03, 7.04], "O70": [5.85, 1.22, 9.79], "O71": [11.14, 4.71, 0.23], "O72": [0.61, 2.5, 12.02], "O73": [2.82, 10.84, 6.81], "O74": [4.6, 9.06, 7.84], "O75": [4.35, 6.91, 6.24], "O76": [2.35, 2.65, 6.97], "O77": [0.65, 14.04, 4.59], "O78": [5.0, 4.62, 4.75], "O79": [6.79, 10.94, 1.65], "O80": [10.94, 3.27, 9.51], "O81": [2.08, 7.65, 7.89], "O82": [3.13, 10.81, 9.66], "O83": [7.83, 9.21, 8.53], "O85": [5.59, 9.01, 10.38], "O86": [9.55, 9.99, 1.73], "O87": [4.45, 6.63, 9.17], "O88": [2.15, 5.28, 6.65], "O89": [3.0, 8.18, 10.95], "O90": [7.39, 6.58, 7.56], "O91": [6.79, 5.33, 10.13], "O92": [10.24, 14.87, -0.12], "O93": [10.27, 4.86, 2.99], "O94": [1.36, 11.28, 4.65], "O95": [-0.24, 13.2, 2.08], "O96": [-3.85, -0.63, 8.98], "O97": [11.86, 6.78, 5.68], "O98": [9.13, -1.65, 6.67], "O99": [5.18, 1.75, 3.17], "O100": [8.44, 5.4, 0.93], "O101": [12.17, 5.54, 8.27], "O102": [2.06, 12.79, -0.17], "O103": [8.97, 12.62, 0.95], "O104": [3.39, 0.36, 5.01], "O106": [7.85, 10.57, 10.96], "O107": [5.92, 1.39, 7.01], "O108": [10.43, 7.27, 1.63], "C109": [8.56, 11.83, 7.57]}}, {"charge": "0", "unpaired_electrons": 0, "carriers": "on or beside the defect", "lowest_of_the_charges_tried_at_fermi_levels": "unknown, as one charge has no reliable energy", "formation_energy_in_r2scan_ev": 2.4, "bonds_of_the_added_C": "O at 1.18, Ge at 2.00, Ge at 2.00 Å", "other_minima": [{"uncorrected_energy_over_this_in_hse06_ev": -0.12, "unpaired_electrons": 0, "carriers": "some trapped elsewhere in the film"}], "unpaired_electrons_tried_in_either_method": [0, 2], "starts": {"HSE06": 3, "r²SCAN": 36}, "largest_force_ev_per_angstrom": 0.045, "relaxed_positions_of_atoms_that_moved_over_0.15_angstrom": {"Ge1": [7.2, 2.42, 7.89], "Ge17": [9.0, 2.69, 5.61], "Ge29": [11.23, 3.18, 3.33], "O37": [7.76, 2.38, 9.54], "O40": [-1.46, 3.0, 9.21], "O42": [6.89, 4.03, 2.51], "O49": [9.94, 4.06, 6.18], "O51": [9.44, 0.91, 3.46], "O66": [12.23, 2.87, 1.93], "O84": [9.83, 8.26, 7.07], "O93": [10.45, 4.75, 3.07], "O96": [-2.17, 0.6, 10.45], "O98": [8.52, 1.71, 6.97], "O107": [5.79, 1.52, 7.44], "C109": [9.76, 14.93, 3.93]}}, {"charge": "−1", "unpaired_electrons": 1, "carriers": "some trapped elsewhere in the film", "lowest_of_the_charges_tried_at_fermi_levels": "unknown, as one charge has no reliable energy", "formation_energy_in_r2scan_ev": 6.33, "correction_included_in_hse06_ev": 0.15, "bonds_of_the_added_C": "O at 1.12 Å", "shortest_new_or_shortened_unbridged_contacts_between_the_films_cations": ["Ge17–Ge29 at 2.62 Å"], "atoms_with_most_spin": [{"atom": "Ge29", "spin": 0.37, "from_the_added_atom_angstrom": 5.2, "bonds": "O at 1.81, O at 1.83, O at 1.99, Ge at 2.62 Å"}, {"atom": "Ge17", "spin": 0.24, "from_the_added_atom_angstrom": 4.3, "bonds": "O at 1.80, O at 1.80, O at 1.81, Ge at 2.62 Å"}, {"atom": "O66", "spin": 0.11, "from_the_added_atom_angstrom": 6.3, "bonds": "Ge at 1.79, Ge at 1.99, Ge at 2.02 Å"}], "other_minima": [{"uncorrected_energy_over_this_in_hse06_ev": 0.67, "unpaired_electrons": 1, "carriers": "on or beside the defect"}, {"uncorrected_energy_over_this_in_hse06_ev": 0.93, "unpaired_electrons": 1, "carriers": "some spread over the cell"}], "unpaired_electrons_tried_in_either_method": [1, 3], "starts": {"HSE06": 4, "r²SCAN": 38}, "largest_force_ev_per_angstrom": 0.008, "relaxed_positions_of_atoms_that_moved_over_0.15_angstrom": {"Ge2": [1.14, 11.61, 0.23], "Ge8": [6.76, 4.52, 4.22], "Ge17": [9.22, 2.82, 5.45], "Ge24": [10.33, 5.55, 1.65], "Ge29": [10.91, 2.86, 3.45], "Ge31": [1.72, 3.61, 5.54], "Ge34": [0.78, 13.77, 2.23], "Ge35": [10.5, 4.43, 7.88], "O37": [7.82, 2.45, 9.37], "O38": [2.54, 1.27, 2.06], "O43": [7.52, 3.24, 5.05], "O48": [1.93, 10.1, -0.01], "O49": [9.8, 4.31, 6.31], "O51": [8.99, -0.78, 4.88], "O59": [0.08, 3.15, 5.28], "O62": [9.36, 5.37, 8.81], "O63": [4.68, 10.14, 0.87], "O66": [12.18, 2.62, 1.95], "O72": [0.71, 2.93, 11.5], "O73": [2.64, 10.83, 7.14], "O82": [3.43, 10.7, 9.88], "O86": [9.56, 9.94, 1.78], "O88": [1.92, 5.22, 6.15], "O91": [6.97, 5.21, 10.1], "O92": [11.67, 13.83, 0.38], "O93": [10.35, 4.56, 3.06], "O94": [1.38, 11.11, 4.71], "O95": [1.15, 12.02, 1.92], "O96": [-2.29, 0.53, 10.36], "O101": [12.07, 5.18, 7.92], "O103": [9.25, 12.51, 0.76], "O108": [10.51, 7.25, 2.06], "C109": [9.12, 11.54, 5.73]}}, {"charge": "−2", "unpaired_electrons": 0, "carriers": "some trapped elsewhere in the film", "lowest_of_the_charges_tried_at_fermi_levels": "unknown, as one charge has no reliable energy", "formation_energy_in_r2scan_ev": 10.7, "bonds_of_the_added_C": "O at 1.12 Å", "trapped_pairs": [{"what": "a pair of electrons", "mainly_on": [{"atom": "Ge17", "share": 0.24, "from_the_added_atom_angstrom": 3.5, "bonds": "O at 1.83, O at 1.89, O at 2.11 Å"}, {"atom": "Ge29", "share": 0.17, "from_the_added_atom_angstrom": 5.7, "bonds": "O at 1.85, O at 1.86, O at 2.09 Å"}, {"atom": "O49", "share": 0.15, "from_the_added_atom_angstrom": 5.3, "bonds": "Ge at 1.71, Ge at 1.89 Å"}]}, {"what": "a pair of electrons", "mainly_on": [{"atom": "Ge29", "share": 0.32, "from_the_added_atom_angstrom": 5.7, "bonds": "O at 1.85, O at 1.86, O at 2.09 Å"}, {"atom": "Ge17", "share": 0.26, "from_the_added_atom_angstrom": 3.5, "bonds": "O at 1.83, O at 1.89, O at 2.11 Å"}]}], "other_minima": [{"uncorrected_energy_over_this_in_hse06_ev": 0.14, "unpaired_electrons": 0}], "unpaired_electrons_tried_in_either_method": [0, 2], "starts": {"HSE06": 3, "r²SCAN": 34}, "largest_force_ev_per_angstrom": 0.036, "relaxed_positions_of_atoms_that_moved_over_0.15_angstrom": {"Ge1": [7.16, 2.56, 7.47], "Ge2": [1.04, 11.73, 0.14], "Ge3": [5.69, 3.01, 2.07], "Ge4": [3.69, 7.26, 7.91], "Ge5": [9.64, 8.48, 2.85], "Ge6": [8.3, 8.32, 7.41], "Ge8": [6.82, 4.2, 4.6], "Ge9": [0.89, 5.96, 7.16], "Ge10": [3.67, 0.67, 3.12], "Ge11": [1.52, 1.71, 10.62], "Ge12": [1.26, 12.84, 4.93], "Ge13": [7.44, 9.19, 10.23], "Ge14": [3.03, 9.87, 11.25], "Ge15": [3.86, 4.72, 3.55], "Ge16": [11.69, 3.27, 0.19], "Ge17": [9.25, 1.84, 5.65], "Ge18": [10.39, 12.77, -0.36], "Ge19": [7.43, 6.34, 11.51], "Ge20": [8.38, 11.04, 1.11], "Ge21": [4.81, 7.5, 10.67], "Ge22": [1.98, 1.3, 7.57], "Ge25": [11.11, 8.33, 5.85], "Ge26": [3.91, 10.59, 8.19], "Ge28": [9.2, 2.22, 9.8], "Ge29": [10.79, 3.1, 3.4], "Ge31": [1.73, 3.59, 5.41], "Ge33": [1.86, 9.98, 5.82], "Ge34": [0.67, 13.89, 2.17], "Ge35": [10.53, 4.02, 7.72], "Ge36": [7.14, 7.45, 4.55], "O37": [7.67, 2.8, 9.25], "O38": [2.47, 1.33, 2.03], "O39": [5.74, 6.71, 11.92], "O40": [-1.41, 2.75, 9.3], "O41": [10.43, 8.88, 4.35], "O42": [7.06, 3.69, 2.91], "O43": [7.39, 2.83, 5.51], "O44": [4.28, 12.05, 2.93], "O45": [6.79, 4.32, 7.46], "O47": [6.1, 2.44, 0.48], "O48": [1.85, 10.2, -0.08], "O49": [9.9, 3.53, 6.21], "O50": [8.22, 7.83, 11.01], "O51": [7.08, -1.14, 5.22], "O52": [0.5, 9.35, 6.7], "O54": [8.04, 7.84, 3.12], "O55": [1.1, 1.87, 8.94], "O56": [7.62, 8.55, 5.82], "O57": [11.37, 11.4, -0.83], "O58": [2.8, 8.75, 4.99], "O59": [0.13, 3.11, 5.14], "O62": [9.48, 5.24, 8.43], "O63": [4.62, 10.18, 0.78], "O64": [5.5, 7.9, 4.17], "O66": [12.11, 2.67, 1.83], "O67": [4.49, 4.29, 1.98], "O69": [3.3, 6.36, 3.64], "O71": [11.56, 5.04, 0.4], "O72": [0.66, 3.0, 11.43], "O73": [2.76, 10.96, 6.93], "O74": [4.24, 8.91, 7.87], "O75": [4.29, 6.7, 6.38], "O76": [2.55, 2.64, 6.64], "O77": [0.13, 13.56, 3.82], "O78": [5.11, 4.5, 4.76], "O81": [1.95, 7.06, 8.04], "O82": [3.3, 10.79, 9.81], "O83": [7.99, 9.56, 8.62], "O84": [10.02, 8.4, 7.21], "O85": [5.72, 8.93, 10.21], "O86": [9.4, 9.99, 2.03], "O88": [1.93, 5.22, 6.0], "O89": [3.23, 8.14, 11.07], "O90": [7.43, 6.97, 8.08], "O91": [7.22, 5.25, 10.2], "O92": [11.59, 13.89, 0.25], "O93": [10.74, 4.94, 3.08], "O94": [1.24, 11.12, 4.67], "O95": [1.05, 12.12, 1.83], "O96": [-2.79, 0.53, 10.51], "O97": [11.65, 6.69, 5.76], "O98": [8.48, 1.42, 7.25], "O99": [5.07, 1.72, 3.08], "O101": [12.13, 4.75, 7.75], "O102": [1.79, 12.99, -0.82], "O103": [9.28, 12.52, 0.96], "O104": [2.92, 0.51, 4.69], "O105": [7.55, 5.78, 4.9], "O106": [7.72, 10.6, 11.19], "O107": [5.68, 1.61, 7.33], "C109": [8.03, 11.58, 5.6]}}]}